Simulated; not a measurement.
{"formula": "K2AgPu3O12", "space_group": "C2/m", "property": "effective masses", "method": {"name": "r²SCAN without spin–orbit coupling or phonons, as the bare bands' conductivity masses, averaged over each edge's carriers at 300 K", "program": "The DFT code and BoltzTraP2 26.3.1"}, "notes": ["A carrier's mass is the harmonic mean over directions.", "The distance to the next band is the least at one k-point, among the states within 0.1 eV of the edge.", "The moments are held in their order, which a real crystal may have lost at 300 K. Another order, even of nearly the same energy, can halve or double a heavy mass.", "Values are capped at 50 mₑ. A heavier mass is only rough, and the interpolation's noise can make it far too light.", "In reality an actinide's 5f bands are much changed by spin–orbit coupling and by correlation, which are left out, so the figures for any edge that is made of them are only a rough guide.", "The remaining notes are on the crystal's structure and ground state.", "A partly filled 5f shell has several states in r²SCAN, and a calculation can end in one that is up to 0.1 eV per atom above the lowest, with another gap and another ranking of the magnetic orders. An order of the 5f electrons can distort a crystal far more here than it really does: in our tests it strained a cubic one by 3.5%.", "r²SCAN puts the filled 5f levels of plutonium too high and the empty ones too low, so the real gap may be much wider than r²SCAN's, as it was by 1.5 to 2 eV in our tests of three dioxides.", "With spin–orbit coupling a gap in r²SCAN is usually too narrow, so it needn't be nearer the real one than the gap without.", "r²SCAN can choose the wrong magnetic order, or give one to a crystal that really has none."], "caution": "Some of these results are doubtful; see the notes after them.", "values": {"electron_mass_mₑ": 2.2, "electron_masses_by_direction_mₑ": {"at 20° from the normal to the ab plane": 1.3, "along b": 1.6, "at 20° from a": "over 50"}, "electron_density_of_states_mass_mₑ": 3.1, "effective_density_of_conduction_states_at_300_K_per_cm3": 1.4e+20, "distance_to_the_next_conduction_band_of_its_spin_eV": 0.09, "hole_mass_mₑ": 6.4, "hole_masses_by_direction_mₑ": {"at 5° from a": 3.7, "along b": 5.8, "at 5° from the normal to the ab plane": 35}, "hole_density_of_states_mass_mₑ": 7.0, "effective_density_of_valence_states_at_300_K_per_cm3": 4.6e+20, "distance_to_the_next_valence_band_of_its_spin_eV": 0.01}, "structure": {"cell": {"a": 11.68, "b": 7.839, "c": 7.307, "beta": 119.08}, "sites": [["K", "4i", 0.4091, 0, 0.6891], ["Ag", "2a", 0, 0, 0], ["Pu", "2c", 0, 0, 0.5], ["Pu", "4e", 0.25, 0.25, 0], ["O", "4i", 0.1525, 0, 0.5036], ["O", "4i", 0.322, 0, 0.0202], ["O", "8j", 0.0696, 0.1925, 0.7358], ["O", "8j", 0.1784, 0.1964, 0.1638]], "relaxed_in": "r²SCAN", "starting_structure": "a calculated one from the Alexandria database"}, "ground_state": {"method": "r²SCAN", "program": "dft", "energy_above_hull_meV_per_atom": 62, "magnetic_order": "antiferromagnetic"}, "notes_on_the_results": {"notes": ["Electrons: 1.30 mₑ at 20° from the normal to the ab plane, 1.61 along b and over 72000 at 20° from a, with a harmonic mean of 2.16. Their density-of-states mass, with all bands and valleys, is 3.10 mₑ. At the edge's own wavevector, the next band of its spin lies 0.12 eV higher. Among the states within 0.1 eV of the edge, that vertical distance falls to about 0.09 eV.", "The gap of these bands, 0.85 eV, is well under HSE06's, 2.03, so their edges may be other states than the real ones, or have other shapes.", "The magnetic cell is twice as large as the crystal's primitive cell. That folds the bands, so the next band can be the same one, brought from another wavevector.", "The remaining notes are on the crystal's structure and ground state.", "The crystal's relaxation began in space group R-3m with 18 atoms in the primitive cell, and didn't keep that symmetry.", "The ground state's moments on plutonium are the spins alone, without the orbital moments that spin–orbit coupling brings. The real moments on plutonium, and their order, may be quite different, or they may vanish.", "Against the structure on which the magnetic orders were first compared, the lowest one's relaxation strains the crystal by up to 3.4% and shifts atoms by up to 0.80 Å.", "The ground state's band edges weren't searched for again with spin–orbit coupling, so its gap with that may be too wide."], "on_the_method": {"known_error": "We have no test on magnets or on bands as narrow as its holes', whose masses depend strongly on the functional, and whose real carriers often hop as small polarons."}}, "run_times": {"this_property": ["r²SCAN single point with band energies, 7 runs (36 atoms, 75 k-points, spin-polarised): from 66 s (bands at 30 k-points) to 26 min (bands at 213 k-points) on 16 vCPUs (Intel Xeon), summing to 52 min.", "BoltzTraP2, band interpolation and Boltzmann transport (36 atoms, 24 bands, 453 irreducible k-points): 7 s on 4 vCPUs (AMD EPYC).", "Together these used 14 vCPU-hours."]}}